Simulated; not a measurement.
{"formula": "WSe2", "space_group": "P6_3/mmc", "property": "an insulator's quasiparticle gap, as photoemission measures it", "method": {"name": "G₀W₀, starting from the crystal as relaxed in r²SCAN+rVV10", "program": "dft", "settings": {"start": "r²SCAN"}, "as_run": ["G₀W₀ from r²SCAN, by the DFT code, on the structure that r²SCAN+rVV10 relaxed in the DFT code, with the screening's full dependence on frequency and without spin–orbit coupling or phonons."], "by_quantity": ["band gap, least direct gap: G₀W₀ from r²SCAN"], "in_general": "One step of many-body perturbation theory corrects a starting functional's band edges for screened exchange and correlation. Excitons, phonons and spin–orbit coupling, which usually lower absorption edges, are left out. Started from r²SCAN it averaged 0.1 eV above 24 simple solids' measured gaps, and started from HSE06 0.3, scattering by 0.2. From r²SCAN, shallow filled d levels left gaps too narrow, by 1.4 eV in CuCl and 0.5 in ZnO, probably partly because our basis is incomplete. The DFT code calculates the quasiparticle levels. Our own scripts extrapolate them in plane waves and k-points, interpolate the corrections onto the crystal's denser bands, and for heavy atoms may estimate spin–orbit coupling from its effect in r²SCAN."}, "notes": ["G₀W₀ from r²SCAN, by the DFT code, on the structure that r²SCAN+rVV10 relaxed in the DFT code, with the screening's full dependence on frequency and without spin–orbit coupling or phonons."], "caution": "Some of these results are doubtful; see the notes after them.", "values": {"band_gap_by_G₀W₀_from_r²SCAN_in_eV": 1.47, "least_direct_gap_by_G₀W₀_from_r²SCAN_in_eV": 1.93, "excess_of_the_least_direct_gap_over_the_band_gap_by_G₀W₀_from_r²SCAN_in_eV": 0.46}, "structure": {"cell": {"a": 3.3, "c": 13.149}, "sites": [["W", "2c", "1/3", "2/3", 0.25], ["Se", "4f", "1/3", "2/3", 0.6233]], "relaxed_in": "r²SCAN+rVV10", "starting_structure": "a measured one from the Crystallography Open Database"}, "notes_on_the_results": {"notes": ["Band gap by G₀W₀: 1.47 eV, indirect, from Γ to a point near k = (0.18, 0.18, 0). The least direct gap is 1.93 eV, at K. Here k is in the reciprocal axes of the conventional cell.", "In r²SCAN without rVV10, G₀W₀'s two edge states lie 1.14 eV apart. With bare exact exchange in place of r²SCAN's exchange and correlation they would lie 5.4 eV apart, so screening takes back 4.0 eV. The quasiparticles' weights Z are 0.76 at the top and 0.77 at the bottom.", "Convergence: 243 k-points, with the screening and the empty bands cut off at 100 eV, give an unconverged 1.38 eV. Extrapolating the mesh, from 98 and 243 points, changes that by 0.00 eV. Extrapolating the basis, by runs with harder PAW files and cutoffs of up to 260 eV on a coarser mesh, and by a remainder that is fitted to higher cutoffs in small cells, changes it by +0.09 eV. An edge lies between the mesh's points, where the correction is interpolated. The numerical error is about ±0.07 eV, mostly from the basis.", "Spin–orbit coupling narrows r²SCAN's gap by 0.08 eV, and with its effect on each edge G₀W₀ would give about 1.39 eV."], "on_the_method": {"caveats": ["An edge lies between the mesh's points, where the correction is interpolated. The numerical error is about ±0.07 eV, mostly from the basis."], "uncertainty_of_the_calculation": {"band gap": "0.07 eV"}}}, "run_times": {"this_calculation": ["G₀W₀@r²SCAN quasiparticle energies with their ground state, 5 runs (6 atoms): from 5 s (9 k-points, 328 bands, 100 eV screening cutoff) to 26 s (9 k-points, 1,240 bands, 260 eV screening cutoff) on 4 vCPUs (AMD EPYC), summing to 73 s.", "G₀W₀@r²SCAN quasiparticle energies with their ground state (6 atoms, 243 k-points, 328 bands, 100 eV screening cutoff): 14 s on 16 vCPUs (AMD EPYC).", "r²SCAN+rVV10 single point with band energies, 2 runs (6 atoms, 98 k-points): 4 s (bands at 3 k-points) and 14 s (bands at 37 k-points) on 4 vCPUs.", "r²SCAN single point, 2 runs (6 atoms): 4 s (363 k-points) and 6 s (98 k-points) on 4 vCPUs.", "r²SCAN single point with band energies, 3 runs (6 atoms, 98 k-points): from 4 s (bands at 27 k-points) to 9 s (bands at 70 k-points) on 4 vCPUs, summing to 17 s.", "r²SCAN+SOC single point with band energies (6 atoms, 98 k-points, with a search for the band edges over many further k-points): 5 s on 16 vCPUs (AMD EPYC).", "Together these used 13 vCPU-minutes."]}}